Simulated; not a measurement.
{"formula": "Mg2SeS", "space_group": "I-42d", "property": "dielectric response", "method": {"name": "r²SCAN perturbation theory, at 0 K", "program": "dft", "known_error": "In our tests against measurements, in r²SCAN, electronic permittivities of main-group and closed-shell compounds were typically 4% too high (65 crystals), and static ones under 20 were 4% off (85, mostly measured at room temperature)."}, "notes": ["The indices and the reflectance, at normal incidence, hold well below the gap and above the vibrations, and the polarisability is by Clausius and Mossotti's relation. A single permittivity is a mean over directions, and the single index and the reflectance follow from the mean electronic permittivity. The principal indices are listed lowest first, and the birefringence is their spread.", "Tensors have x along a and y in the plane of a and b, and a Born tensor is that of the atom at its site's listed position, with a row for each direction of the field.", "The listed frequencies are harmonic, at Γ and transverse, with each degenerate set given once. Stability away from Γ wasn't calculated.", "The static permittivity is for a cell that keeps its shape, so it leaves out any part from a piezoelectric strain.", "The remaining notes are on the crystal's structure and ground state.", "The gap in r²SCAN is typically 20 to 30% too narrow, by our tests."], "values": {"static_permittivity": 6.5, "electronic_permittivity": 4.02, "ionic_permittivity": 2.49, "refractive_index": 2.0, "principal_refractive_indices": [2.003, 2.003, 2.004], "birefringence": 0.001, "reflectance_below_the_gap": 0.112, "electronic_polarisability_Å3_per_formula_unit": 11.7, "static_permittivity_tensor": [[6.51, 0, 0], [0, 6.51, 0], [0, 0, 6.49]], "electronic_permittivity_tensor": [[4.01, 0, 0], [0, 4.01, 0], [0, 0, 4.02]], "born_charges_e": [{"site": "Mg", "mean": 1.9, "tensor": [[1.91, 0, 0], [0, 1.89, 0.03], [0, 0.04, 1.89]]}, {"site": "Se", "mean": -1.81, "tensor": [[-1.82, 0.02, 0], [-0.02, -1.82, 0], [0, 0, -1.8]]}, {"site": "S", "mean": -1.98, "tensor": [[-1.98, -0.02, 0], [0.02, -1.98, 0], [0, 0, -1.99]]}], "infrared_active_frequencies_cm-1": [97, 137, 139, 210, 268, 277, 310, 332, 333], "permittivity_that_each_adds": [0.0, 0.0, 0.01, 0.09, 0.33, 0.39, 0.67, 0.57, 0.43], "other_optical_frequencies_cm-1": [125, 233, 298, 298, 314, 335], "highest_polar_longitudinal_frequency_cm-1": 399}, "structure": {"cell": {"a": 5.806, "c": 11.587}, "sites": [["Mg", "8d", 0.266, 0.25, 0.125], ["Se", "4a", 0, 0, 0], ["S", "4b", 0, 0, 0.5]], "relaxed_in": "r²SCAN", "starting_structure": "a calculated one from the Alexandria database"}, "ground_state": {"method": "r²SCAN", "program": "dft", "energy_above_hull_meV_per_atom": 22, "magnetic_order": "none"}, "notes_on_the_results": {"notes": ["Of the 2.49 that the ions add to the mean permittivity, 0.67 comes from the vibration at 310 cm⁻¹ (kinetic energy 51% Mg and 46% S), 0.57 from that at 332 cm⁻¹ (50% Mg and 50% S) and 0.43 from that at 333 cm⁻¹ (55% Mg and 45% S). The lowest vibration that adds 0.1 or more is at 268 cm⁻¹ (73% Mg and 26% Se), and adds 0.33. The polar vibrations' mean frequency, weighted by what each adds and taken over inverse squares, is 299 cm⁻¹.", "The lowest optical vibration's kinetic energy is 66% Se and 28% Mg, and the highest one's 100% Mg."]}, "run_times": {"this_property": ["r²SCAN DFPT Γ-point phonons, permittivity and Born charges with their ground state (8 atoms, 75 k-points, further k-points of its own for the field's response): 25 s on 16 vCPUs (AMD EPYC)."]}}